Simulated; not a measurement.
{"formula": "Ti3O5(OH)2", "space_group": "C2/m", "property": "relaxed structure and ground state", "method": {"name": "PBEsol", "program": "VASP 6.6.1", "in_general": "The crystal is relaxed with density functional theory in VASP, a plane-wave PAW code, using PBEsol, a GGA functional, with spin. DFT starts from a learned potential's guess (PET-MAD or PET-OMat) where that lies near the starting structure, and from the starting structure too where the guess goes far. A few collinear magnetic orders are tried wherever a moment survives, and the relaxation keeps the starting symmetry unless such an order lowers it. All this is at 0 K, for perfectly ordered crystals, without zero-point energy, spin–orbit coupling, a Hubbard U or long-range dispersion forces. VASP gives the energies, forces and stresses, and our own optimiser moves the atoms and the cell, with the stress corrected for the finite cutoff."}, "values": {"volume_Å3_per_atom": 11.47, "density_g_per_cm3": 3.11, "formation_energy_eV_per_atom": -2.561, "band_gap_eV": 3.14, "least_direct_gap_eV": 3.19, "magnetic_order": "none"}, "structure": {"cell": {"a": 15.943, "b": 3.736, "c": 9.376, "beta": 99.55}, "sites": [["Ti", "4i", 0.1238, 0, 0.3439], ["Ti", "4i", 0.1747, 0, 0.0145], ["Ti", "4i", 0.2297, 0, 0.7156], ["O", "4i", 0.0149, 0, 0.3488], ["O", "4i", 0.0794, 0, 0.1087], ["O", "4i", 0.134, 0, 0.8269], ["O", "4i", 0.1711, 0, 0.5416], ["O", "4i", 0.239, 0, 0.2434], ["O", "4i", 0.2934, 0, 0.9566], ["O", "4i", 0.3467, 0, 0.674], ["H", "4i", 0.0177, 0, 0.0992], ["H", "4i", 0.0446, 0, 0.7059]], "relaxed_in": "PBEsol", "starting_structure": "a calculated one from the Materials Project", "before_relaxation": {"space_group": "C2/m", "cell": {"a": 16.74, "b": 3.778, "c": 9.507, "beta": 100.28}, "sites": [["Ti", "4i", 0.1271, 0, 0.3397], ["Ti", "4i", 0.1771, 0, 0.007], ["Ti", "4i", 0.2311, 0, 0.7113], ["O", "4i", 0.0217, 0, 0.3448], ["O", "4i", 0.0868, 0, 0.1059], ["O", "4i", 0.1393, 0, 0.8204], ["O", "4i", 0.1746, 0, 0.5368], ["O", "4i", 0.2386, 0, 0.2476], ["O", "4i", 0.2925, 0, 0.9601], ["O", "4i", 0.3452, 0, 0.6755], ["H", "4i", 0.0282, 0, 0.0948], ["H", "4i", 0.037, 0, 0.6942]]}}, "notes_on_the_results": {"notes": ["Relaxed Ti₃O₅(OH)₂: space group C2/m, 24 atoms in the primitive cell, 11.47 Å³ per atom, 3.11 g/cm³", "Neighbours: Ti1 has 6 O (4 at 1.75 to 1.94 and 2 at 2.20 Å) [TiO₆ octahedron, uneven bonds, angles 74 to 105°]. Ti2 has 6 O at 1.77 to 2.22 Å [TiO₆ octahedron, uneven bonds, angles 78 to 106°]. Ti3 has 6 O (1 at 1.74, 4 at 1.96 to 1.99 and 1 at 2.32 Å) [TiO₆ octahedron, uneven bonds, angles 75 to 105°]. O1 has 1 H at 1.00 Å and 1 Ti at 1.75 Å. O2 has 1 H at 0.97 Å and 2 Ti at 1.88 and 2.20 Å (Ti–O–Ti 109°). O3 has 1 H at 1.67 Å on another atom and 2 Ti at 1.77 and 1.99 Å (Ti–O–Ti 110°). O4 has 2 Ti at 1.74 and 1.88 Å (171° apart). O5 has 4 Ti (2 at 1.96, 1 at 2.20 and 1 at 2.22 Å, the nearest two 146° apart). O6 has 4 Ti (2 at 1.94, 1 at 2.05 and 1 at 2.32 Å). O7 has 3 Ti (2 at 1.94 and 1 at 1.97 Å). H1 has 1 O at 0.97 Å, and faces 1 O at 2.28 Å (O–H···O 128°). H2 has 1 O at 1.00 Å, and faces 1 O at 1.67 Å (O–H···O 168°). The shortest Ti–Ti distance is 3.07 Å.", "The strongest bonds, judged by their lengths, form layers, and the shortest contact between those is O–H at 1.67 Å. Between atoms other than H it is O–O at 2.65 Å.", "DFT ends in this structure both from the starting structure and from a learned potential's guess.", "Formation energy: −2.561 eV per atom, from ω-Ti (space group P6/mmm; PBEsol puts this form 14 meV per atom lower than hcp Ti), O₂ molecules and H₂ molecules.", "Magnetism: no moments survive from a start with parallel spins.", "Band gap (PBEsol): 3.14 eV, indirect, from a point near k = (0.25, 0.15, 0.25) to the zone-boundary point k = (1, 0, 0). The least direct gap is 3.19 eV, at a point near k = (0.27, 0, 0.25). Here k is in the reciprocal axes of the conventional cell."]}, "run_times": {"this_calculation": ["VASP, PBEsol single point, 2 runs (24 atoms, 25 k-points, spin-polarised, light settings): 82 to 86 s each on 32 vCPUs.", "The learned potential PET-OMat, finite-difference Hessian to precondition DFT's relaxation, 3 runs (24 atoms): 11 to 12 s each on 4 vCPUs, summing to 34 s.", "VASP, PBEsol relaxation, 3 runs (24 atoms): from 2.7 min (15 k-points, 7 steps) to 4.2 min (80 k-points, 3 steps) on 32 vCPUs (Intel Xeon), summing to 11 min.", "VASP, PBEsol single point with band energies (24 atoms, 36 k-points, bands at 128 k-points): 5.7 min on 32 vCPUs (Intel Xeon).", "Together these used 10 vCPU-hours."]}}